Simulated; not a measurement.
{"formula": "LiSr2CuP2", "space_group": "P-6m2", "property": "relaxed structure and formation energy", "method": {"name": "r²SCAN", "program": "dft", "known_error": "On compounds other than oxides and halides in our tests, it missed measured formation enthalpies by 0.06 eV per atom and volumes by 1.6% on average. Its competing phases and elements may have used any of our builds. Put on one zero, their energies agreed within 0.13 meV per atom in nine of ten, but about one magnetic run in fifty ended in another state."}, "notes": ["A learned potential took the relaxation's first steps, and DFT finished it. No distortion of lower symmetry was looked for, except any that an order of spins or orbitals brings, so the crystal may be unstable against one.", "The hull is built from a list of measured and predicted phases of these elements, in the same method. Most of those were relaxed by a learned potential and then loosely by DFT, which in a few left the potential's cell as it was.", "In our tests the cohesive energies of 22 transition metals missed by 0.4 eV per atom on average, and a compound carries its elements' errors in proportion.", "A label such as P1 counts that element's sites, in the structure's order.", "Our list of phases has no other structure of this formula, so none was compared."], "values": {"formation_energy_eV_per_atom": -1.037, "energy_above_hull_meV_per_atom": 20, "cohesive_energy_eV_per_atom": 3.68, "band_gap_eV": 0.89, "gap_is_direct": false, "least_direct_gap_eV": 1.17, "density_g_per_cm3": 3.99, "volume_Å3_per_atom": 21.33, "magnetic_order": "none", "dimensions_of_bonding": 3, "is_polar": false, "nearest_neighbours_Å": {"Cu–P": 2.44, "Li–P": 2.44, "Sr–P": 3.2}, "neighbours": {"Li": "3 P at 2.44 Å [LiP₃ trigonal plane]", "Sr": "6 P at 3.20 Å, 3 Li at 3.20 Å and 3 Cu at 3.20 Å [SrP₆ octahedron, angles 82 to 97°]", "Cu": "3 P at 2.44 Å [CuP₃ trigonal plane]", "P1": "3 Cu at 2.44 Å and 6 Sr at 3.20 Å", "P2": "3 Li at 2.44 Å and 6 Sr at 3.20 Å"}, "lowest_mixture_of_other_formulas": [{"formula": "SrCuP", "space_group": "P6_3/mmc", "share_of_atoms": 0.5, "formation_energy_eV_per_atom": -0.958, "structure_is_from": "the Materials Project"}, {"formula": "LiSrP", "space_group": "P6_3/mmc", "share_of_atoms": 0.5, "formation_energy_eV_per_atom": -1.156, "structure_is_from": "the Materials Project"}], "energy_above_that_mixture_meV_per_atom": 20}, "structure": {"cell": {"a": 4.221, "c": 8.291}, "sites": [["Li", "1a", 0, 0, 0], ["Sr", "2h", "1/3", "2/3", 0.2496], ["Cu", "1f", "2/3", "1/3", 0.5], ["P", "1b", 0, 0, 0.5], ["P", "1e", "2/3", "1/3", 0]], "relaxed_in": "r²SCAN", "before_relaxation": {"source": "a calculated one from the Open Quantum Materials Database", "space_group": "P-6m2", "cell": {"a": 4.226, "c": 8.31}, "sites": [["Li", "1a", 0, 0, 0], ["Sr", "2h", "1/3", "2/3", 0.2491], ["Cu", "1f", "2/3", "1/3", 0.5], ["P", "1b", 0, 0, 0.5], ["P", "1e", "2/3", "1/3", 0]]}}, "notes_on_the_results": {"notes": ["Through its 3 P, Li shares edges with 6 Sr, and corners with 6 Li (Li–P–Li 120°) and 6 Sr. Through its 6 P, Sr shares faces with 2 Sr, edges with 3 Li, 6 Sr and 3 Cu, and corners with 3 Li, 12 Sr (Sr–P–Sr 135°) and 3 Cu. Through its 3 P, Cu shares edges with 6 Sr, and corners with 6 Sr and 6 Cu (Cu–P–Cu 120°).", "The formation energy is relative to bcc Li, fcc Sr (ferromagnetic in r²SCAN, unlike the real metal; the moments lower that metal by about 8 meV per Sr atom), fcc Cu and black P (measured enthalpies usually start from red P or else from white P, which lies higher).", "No moments survive from a start with parallel spins.", "The band gap is indirect, from Γ to a point near k = (0.5, 0, 0.31). The least direct gap lies at Γ. Here k is in the reciprocal axes of the conventional cell.", "At its size, the gap in r²SCAN is typically 20 to 40% too narrow, by our tests, and can be under half the real one."]}, "run_times": {"relaxation_and_ground_state": ["The learned potential PET-MAD, first guess at the structure, which DFT may not use (6 atoms): 13 s on 4 vCPUs (Intel Xeon).", "r²SCAN single point, 3 runs (6 atoms): from 6 s (405 k-points) to 7 s (600 k-points) on 4 vCPUs, summing to 20 s.", "r²SCAN relaxation (6 atoms, 196 k-points, 4 steps): 8 s on 4 vCPUs (Intel Xeon).", "r²SCAN single point with band energies, 3 runs (6 atoms, 256 k-points): from 7 s (bands at 15 k-points) to 21 s (bands at 109 k-points) on 4 vCPUs, summing to 37 s.", "Together these used 5.2 vCPU-minutes."]}}